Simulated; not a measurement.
{"formula": "VRuRhPt", "space_group": "Pmmm", "property": "optical response and colour of a metal", "method": {"name": "r²SCAN", "program": "dft", "known_error": "In our tests on 21 metals, its reflectance near 633 nm missed the measured one by 4 percentage points in the median, but by 19 to 28 in copper, TiN and AuAl₂, and in an earlier test by 38 in VN."}, "notes": ["The spectrum is that of independent particles, without local fields or spin–orbit coupling. The free electrons' damping isn't calculated, but taken as 0.1 eV. The transitions between bands are smeared by 0.1 eV, and their lifetimes, which would smooth peaks and dips, are left out.", "A reflectance is a flat surface's at normal incidence, and the colour is that of its mirror reflection in daylight. They and ε are means over polarisations. The film is free-standing and has that mean ε, and the sunlight is AM1.5G. The sphere is far smaller than the wavelength, and a value for a range is a mean over photon energy.", "The lowest plasmon is taken as the first energy at which ε₁ rises through zero with an ε₂ under 2, or under 5 if that zero is sharp. The strongest peak of energy loss can lie far higher. Over 8 eV ε₁ often grazes zero, so the plasmon can be many eV wide, and another zero could have counted. Its energy hasn't been tested against measurement."], "structure": {"cell": {"a": 3.751, "b": 3.779, "c": 3.881}, "sites": [["V", "1a", 0, 0, 0], ["Ru", "1f", 0.5, 0.5, 0], ["Rh", "1d", 0.5, 0, 0.5], ["Pt", "1g", 0, 0.5, 0.5]], "relaxed_in": "r²SCAN", "starting_structure": "a calculated one from the Alexandria database"}, "values": {"unscreened_plasma_energy_of_free_electrons_eV": 5.49, "least_unscreened_plasma_energy_over_polarisations_eV": 5.05, "polarisation_of_plasmon_and_onset": "along c", "lowest_plasmon_eV": 12.11, "interband_onset_eV": null, "reflectance_percent": {"450 nm": 75, "550 nm": 73, "633 nm": 70, "650 nm": 70}, "permittivity_at_633_nm": {"ε1": -5.5, "ε2": 58}, "interband_ε2": {"0.5 eV": 49, "0.75 eV": 62, "1 eV": 79, "1.25 eV": 73, "1.5 eV": 65, "2 eV": 58, "3 eV": 23, "5 eV": 6.1}, "plasmonic_quality_−ε1/ε2_at_633_nm": 0.09, "colour_CIELAB": {"L*": 88, "a*": -1, "b*": -1, "C*": 2}, "sunlight_absorbed_by_an_opaque_piece_percent": 28, "daylight_through_a_10_nm_film_percent": 6, "width_of_hyperbolic_range_eV": 0.0, "absorption_of_a_small_sphere_in_water_um2_per_um3": {"400 to 700 nm": 6.0, "700 to 1350 nm": 2.1}, "mean_interband_ε2_from_800_to_2500_nm": 67}, "ground_state": {"method": "r²SCAN", "program": "dft", "energy_above_hull_meV_per_atom": 4, "magnetic_order": "none"}, "notes_on_the_results": {"notes": ["The free electrons' plasma energy is 5.49 eV (5.1 along a, 5.3 along b and 6.1 along c). The plasmon is given for light polarised along c, where the crystal conducts best. That polarisation's ε₁ first rises through zero at 1.15 eV, but with an ε₂ of 46 that is too damped to count as a plasmon. The lowest zero that is sharp, or has little loss, is the plasmon at 12.11 eV.", "Up to 8 eV, the mean ε₂ of the transitions between bands has a local peak of 78 at 1.0 eV. For light polarised along c, the ε₂ of the transitions between bands is already over 1 at 0.3 eV, the lowest energy that is looked at, so no onset is given. A clear window, in which it stays under 1 just above the plasmon, is looked for only where the plasmon lies under 5 eV.", "At 633 nm, depending on the polarisation, it reflects 71% along a, 72% along b and 68% along c, a contrast of 5 points by the unrounded values.", "The absorption of a small sphere of it in water has no strong, clear peak between 0.5 and 5 eV, but rises to 63 μm² per μm³ by 5 eV. The sphere's plasmon needs ε₁ near −3.5 and a small ε₂.", "From 0.52 eV to 1.15 eV, ε₁ is negative for one polarisation and positive for another, and that is the widest of several such stretches. But to count as hyperbolic it has to be larger in size than ε₂ in both, and no such range is 0.05 eV wide. Within that stretch it comes nearest at 0.64 eV, where ε is 32 + 57i along a, 31 + 59i along b and −39 + 71i along c."]}, "run_times": {"this_property": ["r²SCAN single point with independent-particle optics (4 atoms, 1,024 k-points, 72 bands, k·p interpolation between the k-points): 67 s on 4 vCPUs (AMD EPYC)."]}}